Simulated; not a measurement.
{"formula": "Ba4CaMg", "space_group": "P4/mmm", "property": "magnetic ground state among collinear orders", "method": {"name": "r²SCAN", "program": "dft", "known_error": "On metals with no moment on V to Ni or in an f shell in our tests, it told rightly whether a magnet has a net moment or is an antiferromagnet in 4 of 7, gave moments to 7 of 18 that have no magnetic order, and made weak magnets' moments several times too large. Its competing phases and elements may have used any of our builds. Put on one zero, their energies agreed within 0.13 meV per atom in nine of ten, but about one magnetic run in fifty ended in another state."}, "notes": ["The moments are spins alone, and a site's is that within a sphere whose radius is about 0.4 of its atom's shortest bond.", "A label such as Ba1 counts that element's sites, in the structure's order."], "caution": "Some of these results are doubtful; see the notes after them.", "values": {"magnetic_order": "antiferromagnetic", "kind_of_order_is_decided_in_this_method": true, "net_moment_μB_per_formula_unit": 0.0}, "structure": {"cell": {"a": 4.433, "c": 16.691}, "sites": [["Ba", "2g", 0, 0, 0.3739], ["Ba", "2h", 0.5, 0.5, 0.1678], ["Ca", "1a", 0, 0, 0], ["Mg", "1d", 0.5, 0.5, 0.5]], "relaxed_in": "r²SCAN", "starting_structure": "a calculated one from the Alexandria database"}, "ground_state": {"method": "r²SCAN", "program": "dft", "energy_above_hull_meV_per_atom": 22}, "notes_on_the_results": {"notes": ["Spins are opposed in half of the Ba2–Ca pairs at 4.20 Å and in half of the Ba2–Ba2 pairs at 4.43 Å. The spins form alternating (101) layers, 1.4 Å apart. DFT often gives a metal weak moments that the real one lacks, so this one's may not be real.", "This is the lowest state found from 21 collinear starts. With the two compared states relaxed and with the full k-points, this state lies 30 meV per magnetic atom below parallel spins. The atoms that count as magnetic here are half of the Ba and all of the Ca.", "In its magnetic order, a distortion shifts atoms by up to 0.02 Å, which is averaged out in the structure that is given."]}}